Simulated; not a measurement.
{"formula": "BaTh(PO4)2", "space_group": "C2/c", "property": "orbital make-up of the electronic states", "method": {"name": "r²SCAN, with Löwdin's projections of the states", "program": "our DFT code", "known_error": "In our tests on 61 crystals, our DFT code and VASP agreed within 0.05 eV on a centre and 1 point on a share nine times in ten, but another choice of orbitals often changes a share by 10 to 60% of itself, and typically moves a centre by 0.1 eV, or by 0.3 for an early metal's d and 0.7 for a metal's p."}, "notes": ["Our DFT code projects the states on free atoms' orbitals, made orthogonal by Löwdin's method, and our own script averages over energy, so counts and shares are approximate.", "A shell's centre is the mean energy of the middle 80% of its filled states, over all its element's atoms, and its marks are the means around their 10% and 90% points. Its count includes its share of the bonds, so a formally empty shell has one too.", "What a shell has below the lowest energy that is counted, as in the 2s bands of N, O and F, is left out, so its count can be short.", "Energies are from the valence-band top, and states are counted down to −12 eV, or −17 for Ba 5p. A shell may have gaps between its marks, so its centre is a mean and needn't be a level. Weight in a distant band can pull a mark far out, and the centre too.", "The shares of the highest filled and the lowest empty state are means over any states that are degenerate with them. Those within 0.3 eV can differ, since a flatter band nearby can outweigh that state.", "In reality the 5f states of Th are much changed by spin–orbit coupling and by correlation, which are left out, so their figures are only a rough guide.", "The rest of the states lies in shells that aren't named, such as most elements' outer s, or in no orbital, as between the atoms. Most metals' empty p shells aren't projected on, so their neighbours' counts and shares take in part of that weight.", "The empty d shell of Ba is projected on for the shares, and not for the counts.", "The d shells of Ba and Th are wide enough to take in part of the neighbours' states, so their weight in the filled states can be too high.", "The f shell of Th is empty in the free atom, so its count is mixed in from other states, and its weight in the filled states depends much on the projection.", "r²SCAN puts the empty f levels of Th too low, so their share of the lowest empty states can be too high.", "These states are calculated without spin–orbit coupling, which would split Ba 5p, Th 5f and Th 6d.", "The remaining notes are on the crystal's structure and ground state.", "The gap in r²SCAN is typically 20 to 30% too narrow, by our tests.", "With spin–orbit coupling a gap in r²SCAN is usually too narrow, so it needn't be nearer the real one than the gap without."], "values": {"filled_shells": {"Ba 5p": {"electrons_per_atom": 6.0, "centre_eV": -10.16, "lower_mark_eV": -10.3, "upper_mark_eV": -9.5}, "Th 6d": {"electrons_per_atom": 1.3, "centre_eV": -3.53, "lower_mark_eV": -6.0, "upper_mark_eV": -1.0}, "Th 5f": {"electrons_per_atom": 0.6, "centre_eV": -2.08, "lower_mark_eV": -5.2, "upper_mark_eV": -0.4}, "P 3p": {"electrons_per_atom": 1.0, "centre_eV": -4.72, "lower_mark_eV": -5.2, "upper_mark_eV": -3.2}, "O 2p": {"electrons_per_atom": 5.0, "centre_eV": -2.34, "lower_mark_eV": -5.4, "upper_mark_eV": -0.4}}, "shares_within_0.3_eV_of_the_valence_band_top_percent": {"O 2p": 95, "Th 5f": 1, "Th 6d": 1, "Ba 5d": 1, "the rest": 2}, "shares_within_0.3_eV_of_the_conduction_band_bottom_percent": {"Th 5f": 94, "O 2p": 2, "Th 6d": 1, "Ba 5d": 1, "the rest": 1}, "shares_of_the_highest_filled_state_percent": {"O 2p": 96, "Th 5f": 1, "the rest": 3}, "shares_of_the_lowest_empty_state_percent": {"Th 5f": 96, "Th 6d": 1, "O 2p": 1, "the rest": 2}}, "structure": {"cell": {"a": 12.769, "b": 5.453, "c": 9.544, "beta": 101.76}, "sites": [["Ba", "4c", 0.25, 0.25, 0], ["Th", "4e", 0, 0.1774, 0.25], ["P", "8f", 0.0919, 0.2654, 0.6089], ["O", "8f", 0.0267, 0.1905, 0.9116], ["O", "8f", 0.1112, 0.4819, 0.1801], ["O", "8f", 0.1274, 0.2775, 0.4641], ["O", "8f", 0.1537, 0.0603, 0.7034]], "relaxed_in": "r²SCAN", "starting_structure": "a calculated one from the Materials Project"}, "ground_state": {"method": "r²SCAN", "program": "our DFT code", "energy_above_hull_meV_per_atom": 0, "magnetic_order": "none"}, "notes_on_the_results": {"notes": ["The highest energy at which Ba 5p holds most of the states is −10.06 eV, and the next band begins 2.60 eV above that."]}, "run_times": {"this_property": ["Our DFT code, r²SCAN single point with density of states, 2 runs (24 atoms, 75 k-points, 726-point k-mesh for the density of states): 51 to 52 s each on 16 vCPUs (AMD EPYC).", "Of these, the runs added for the analysis of the shells (methods run: r²SCAN) used 14 vCPU-minutes.", "Of these, the runs added for the analysis of the band edges (methods run: r²SCAN) used 14 vCPU-minutes.", "A calculation may also rest on runs that weren't added for it."]}}